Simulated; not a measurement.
{"material": "amorphous Ge₃₀In₁₉Te₃₆S₁₅", "family": "selector and phase-change alloys", "design": {"base": "Te", "second": "S", "second_percent": 15, "third": "In", "third_percent": 19, "fourth": "Ge", "fourth_percent": 30}, "nominal_atomic_percent": {"Ge": 30.0, "In": 19.0, "S": 15.0, "Te": 36.0}, "method": "One cell of this glass, which learned potentials quenched from the melt and DFT then relaxed. One cell's values scatter about the glass's. The melts were cooled under a load, which was chosen to bring six trial glasses near their measured densities. So fast a quench leaves more disorder than a real glass has, and the composition may really crystallise or unmix. The cells were relaxed in r²SCAN+rVV10 at one k-point, without spin, first by VASP and then more tightly by our DFT code, which moved this cell's atoms by up to 1.69 Å. The density, the neighbours, the spectrum and HSE06's levels are our DFT code's, of the cells as it left them. The moduli, the formation energy and any dielectric constant are VASP's, of the cells as VASP had left them. A cell counts as relaxed if no force is over 0.15 eV/Å. A learned potential proposes how the ions follow a strain or a field, and directions in which it slides are pinned. That can leave one cell's modulus a fifth too high. The moduli are Voigt's averages, an upper bound. Neighbours are counted within 0.4 Å of the sum of their covalent radii but not across four-membered rings, and their means are over the atoms. The mean bond length averages each kind of bond's median. The formation energy is from the elements' crystals and molecules, whose runs had their own cutoff and k-meshes, with no correction. The electrons' responses are plain r²SCAN's. The spectrum is our DFT code's, of independent electrons on a 2×2×2 mesh, with the empty bands raised by HSE06's shift. Tauc's line is fitted where α is 100,000 to 400,000 per cm. The index is at 1550 nm, from that spectrum alone. The index leaves out the defects' absorption, below the Tauc gap or under 0.25 eV in r²SCAN. A nearly gapless cell's index can be a fifth from the others'. In plain r²SCAN this cell's gap is 0.54 eV at Γ, but 0.36 eV on the spectrum's mesh, so a gap at Γ overstates its band gap.", "check_against_measurements": {"summary": "Against measurements on chalcogenide films and glasses, this method's mean error, and its root-mean-square error in a change, were: density 3% low and 4% (32 cases, and 1 with no value); Young's modulus 14% low and 20% (32 cases); index 7% high and 11% (18 cases); dielectric constant κ 4% high and 24% (8 cases, and 2 with no value); Tauc gap 22% low and 29% (27 cases). Over amorphous materials of all sorts, they were 1% high and 2% for 50 bond lengths, and 1% high and 13% for 53 coordination numbers. Between like materials the Tauc gap did no better than predicting no change. There were too few cases to judge dielectric constant κ. No formation energy or thermal conductivity was compared. The check didn't have our DFT code's relaxation, spectra and levels, so the errors with those are untested.", "properties": {"density": {"bar": "met", "least_change_taken_as_resolved": "10%"}, "Young's modulus": {"bar": "missed, with an error in a change of 20%, against a bar of 13% and 44% for predicting no change", "least_change_taken_as_resolved": "22%"}, "refractive index": {"bar": "missed, with an error in a change of 11%, against a bar of 3.5% and 22% for predicting no change", "least_change_taken_as_resolved": "13%"}, "mean bond length": {"bar": "missed, with an error in a change of 2.7% among films, against a bar of 2% and 22% for predicting no change", "least_change_taken_as_resolved": "4%"}, "mean coordination number": {"bar": "missed, with an error in a change of 13% (15% among films), against a bar of 10% and 69% for predicting no change", "least_change_taken_as_resolved": "17%"}}, "failed": {"Tauc gap, between like materials": "an error in a change of 29%, against a bar of 9% and 24% for predicting no change"}}, "atoms_in_the_cell": {"Ge": 31, "In": 20, "S": 15, "Te": 37}, "density_g_per_cm3": 5.493, "youngs_modulus_gpa": null, "mean_coordination": 3.301, "mean_bond_length_angstrom": 2.736, "formation_energy_ev_per_atom": -0.151, "refractive_index": 4.584, "tauc_gap_ev": 0.519, "bulk_modulus_gpa": null, "shear_modulus_gpa": null, "hse06_gap_between_levels_at_gamma_ev": 0.759, "failures": ["It gave no response to a field. As VASP had left it, its gap in r²SCAN is under 0.25 eV, which is too narrow for a finite field."], "structure_from_the_learned_potential": {"cubic_cell_side_angstrom": 14.317, "positions_angstrom": {"Ge": [[9.677, 6.184, 9.194], [5.298, 11.119, 8.831], [5.194, 5.069, 9.097], [6.626, 13.193, 0.915], [12.73, 2.095, 4.18], [2.753, 7.963, 3.193], [1.475, 13.421, 9.474], [14.258, 13.909, 1.242], [2.988, 8.311, 13.486], [2.189, 5.841, 13.277], [2.489, 4.345, 1.932], [10.108, 7.984, 2.888], [11.944, 13.715, 0.076], [7.297, 7.876, 13.218], [12.744, 5.391, 11.179], [12.68, 4.022, 7.54], [7.834, 7.631, 8.384], [0.872, 4.668, 11.322], [8.402, 6.317, 3.596], [10.034, 11.483, 2.165], [4.424, 13.059, 12.54], [3.139, 0.65, 13.925], [1.803, 3.151, 9.493], [8.61, 2.431, 8.711], [1.93, 10.99, 6.444], [6.376, 9.37, 2.547], [9.964, 4.231, 13.057], [6.413, 9.039, 9.875], [7.279, 2.82, 5.03], [13.227, 8.093, 7.747], [11.676, 8.95, 13.445]], "In": [[9.503, 4.417, 5.179], [5.144, 7.047, 0.935], [5.877, 2.755, 1.854], [2.329, 8.311, 9.819], [5.09, 0.838, 9.136], [5.497, 13.074, 5.177], [12.889, 1.591, 11.264], [8.124, 0.102, 11.913], [0.345, 11.268, 12.569], [3.008, 6.211, 5.934], [8.312, 9.174, 6.27], [13.281, 3.531, 0.272], [12.226, 11.997, 8.774], [13.875, 9.839, 2.281], [2.592, 1.465, 4.907], [13.157, 6.503, 4.629], [9.573, 1.712, 1.503], [10.132, 10.473, 11.77], [8.968, 12.84, 7.93], [2.981, 11.657, 1.792]], "S": [[12.767, 10.811, 0.172], [0.413, 2.764, 12.577], [6.9, 7.924, 4.375], [6.091, 13.311, 10.904], [7.625, 1.405, 3.263], [1.861, 9.166, 1.283], [11.596, 1.683, 13.788], [9.399, 0.373, 9.749], [7.562, 9.704, 11.75], [10.04, 10.814, 9.26], [6.598, 5.94, 7.458], [7.034, 11.387, 7.029], [1.592, 13.023, 14.154], [0.803, 5.542, 0.782], [12.113, 5.552, 13.359]], "Te": [[3.496, 3.402, 7.473], [14.102, 1.795, 8.487], [7.538, 11.857, 3.095], [11.104, 13.96, 2.726], [10.954, 3.487, 10.469], [0.545, 8.401, 12.125], [9.242, 12.556, 13.627], [7.6, 5.332, 1.325], [0.8, 2.064, 2.019], [0.073, 4.091, 5.29], [11.332, 13.049, 6.412], [8.379, 5.972, 11.679], [3.245, 13.469, 7.392], [4.201, 10.185, 3.999], [10.578, 10.024, 4.559], [10.923, 6.616, 6.35], [3.775, 9.267, 7.493], [12.702, 13.069, 11.388], [11.2, 3.815, 2.655], [10.93, 2.271, 6.403], [0.464, 12.391, 3.371], [7.104, 0.871, 6.909], [7.697, 2.199, 13.719], [4.911, 3.82, 4.373], [5.206, 11.092, 14.176], [2.782, 1.092, 10.855], [4.056, 3.974, 14.033], [4.723, 7.37, 11.135], [0.885, 6.336, 8.358], [11.777, 7.656, 10.11], [6.482, 2.984, 10.42], [4.254, 0.026, 2.132], [0.251, 10.457, 8.605], [9.242, 8.995, 0.566], [2.877, 11.543, 10.987], [0.633, 8.723, 4.908], [12.469, 7.282, 2.004]]}}, "structure_relaxed_by_dft": {"cubic_cell_side_angstrom": 14.338, "positions_angstrom": {"Ge": [[9.888, 6.156, 9.383], [5.379, 11.036, 8.722], [5.067, 5.177, 8.751], [6.595, 13.984, 1.449], [12.368, 2.112, 4.357], [3.104, 7.978, 3.055], [1.47, 13.103, 9.459], [14.19, 13.776, 1.24], [2.973, 8.252, 13.539], [2.123, 5.815, 13.65], [2.574, 3.193, 1.32], [10.16, 8.057, 2.965], [11.87, 13.599, 14.266], [7.396, 7.915, 13.246], [13.017, 5.367, 11.387], [12.354, 4.319, 7.464], [8.248, 7.764, 8.405], [1.044, 4.507, 11.735], [8.48, 6.398, 3.918], [9.901, 11.609, 2.269], [4.595, 12.894, 12.399], [3.37, 0.545, 13.423], [2.071, 3.584, 9.586], [8.709, 2.43, 8.918], [1.979, 10.882, 6.338], [6.505, 9.707, 2.586], [10.193, 4.305, 13.164], [6.557, 8.989, 9.778], [5.561, 2.458, 5.014], [13.379, 7.896, 7.757], [11.697, 9.0, 13.404]], "In": [[7.74, 4.256, 5.692], [5.23, 6.995, 0.907], [6.213, 3.294, 1.544], [2.449, 8.063, 9.733], [4.918, 1.047, 9.026], [5.328, 13.78, 5.109], [13.107, 1.559, 11.386], [8.068, 0.067, 11.879], [0.508, 11.335, 12.593], [3.423, 5.853, 6.244], [8.408, 9.349, 6.287], [13.244, 3.441, 0.583], [12.227, 12.027, 8.656], [14.083, 9.716, 2.26], [1.141, 0.854, 5.959], [13.337, 6.419, 4.473], [9.627, 1.677, 1.352], [10.123, 10.607, 11.81], [8.945, 12.964, 8.043], [3.221, 11.87, 1.661]], "S": [[13.031, 10.754, 0.1], [0.447, 2.661, 12.966], [7.002, 8.16, 4.426], [6.12, 13.339, 10.748], [7.522, 1.51, 2.867], [2.055, 9.125, 1.209], [11.618, 1.564, 13.771], [9.601, 0.393, 9.952], [7.551, 9.722, 11.734], [10.039, 10.896, 9.282], [6.898, 6.1, 7.485], [7.071, 11.408, 7.021], [1.696, 13.211, 14.084], [1.084, 5.107, 1.23], [12.31, 5.559, 13.52]], "Te": [[3.574, 2.705, 6.845], [14.23, 2.092, 8.723], [7.54, 12.198, 3.384], [11.194, 13.964, 2.667], [11.194, 3.535, 10.649], [0.671, 8.435, 12.014], [9.141, 12.616, 13.645], [7.865, 5.63, 1.427], [0.39, 1.736, 2.516], [14.203, 3.951, 5.359], [11.282, 13.371, 6.481], [8.515, 5.975, 11.734], [3.218, 13.213, 7.341], [4.223, 10.354, 3.928], [10.654, 10.156, 4.585], [11.225, 6.762, 6.282], [3.805, 9.141, 7.424], [12.849, 13.019, 11.323], [11.087, 3.834, 2.604], [10.281, 2.835, 6.391], [0.633, 12.216, 3.276], [7.225, 0.823, 7.254], [7.809, 2.329, 13.502], [4.204, 4.244, 3.332], [5.319, 11.125, 14.195], [2.622, 0.976, 10.82], [4.424, 4.438, 13.617], [4.965, 7.095, 10.826], [1.032, 6.003, 8.321], [11.999, 7.602, 10.261], [6.15, 3.29, 10.321], [4.074, 0.165, 2.415], [0.212, 10.484, 8.476], [9.301, 9.101, 0.6], [2.959, 11.353, 10.972], [0.858, 8.479, 4.834], [12.481, 7.326, 1.965]]}}, "structure_as_vasp_had_left_it": {"cubic_cell_side_angstrom": 14.382, "positions_angstrom": {"Ge": [[9.683, 6.169, 9.366], [5.335, 11.187, 8.846], [4.97, 4.926, 9.25], [6.61, 13.357, 1.063], [12.823, 2.133, 4.132], [2.807, 7.927, 3.135], [1.513, 13.392, 9.641], [14.272, 13.899, 1.248], [2.986, 8.565, 13.558], [2.149, 6.046, 13.417], [2.484, 4.251, 1.876], [10.169, 8.19, 2.951], [11.907, 13.778, 14.336], [7.412, 7.985, 13.284], [12.923, 5.422, 11.192], [12.847, 3.935, 7.534], [7.802, 7.616, 8.485], [1.076, 4.746, 11.278], [8.54, 6.411, 3.613], [10.115, 11.512, 2.301], [4.502, 13.043, 12.617], [3.216, 0.531, 14.03], [1.799, 3.027, 9.39], [8.681, 2.363, 8.735], [1.856, 11.037, 6.499], [6.469, 9.456, 2.625], [10.148, 4.248, 13.019], [6.391, 9.079, 9.938], [7.051, 2.91, 5.12], [13.259, 8.097, 7.832], [11.784, 9.099, 13.477]], "In": [[9.392, 4.391, 5.259], [5.215, 7.189, 0.853], [6.037, 3.175, 1.763], [2.318, 8.232, 9.892], [5.084, 0.898, 9.075], [5.419, 13.036, 5.259], [12.97, 1.631, 11.299], [8.121, 0.161, 11.966], [0.378, 11.317, 12.642], [3.792, 6.295, 6.04], [8.341, 9.156, 6.353], [13.4, 3.534, 0.213], [12.229, 12.094, 8.752], [13.971, 9.882, 2.363], [2.214, 1.29, 5.128], [13.197, 6.491, 4.6], [9.594, 1.769, 1.597], [10.194, 10.626, 11.806], [8.915, 12.916, 7.981], [3.059, 11.707, 1.869]], "S": [[12.921, 10.92, 0.202], [0.481, 2.833, 12.564], [6.955, 7.933, 4.439], [6.102, 13.39, 10.99], [7.553, 1.636, 3.244], [1.919, 9.257, 1.293], [11.663, 1.694, 13.743], [9.477, 0.402, 9.856], [7.579, 9.787, 11.78], [10.039, 10.878, 9.268], [6.391, 5.973, 7.645], [7.001, 11.317, 7.005], [1.632, 13.052, 14.267], [0.826, 5.609, 0.881], [12.222, 5.559, 13.378]], "Te": [[3.545, 3.201, 7.322], [14.088, 1.596, 8.452], [7.619, 11.977, 3.22], [11.164, 14.048, 2.685], [11.056, 3.525, 10.384], [0.506, 8.412, 12.211], [9.234, 12.657, 13.639], [7.717, 5.529, 1.274], [0.731, 1.996, 2.013], [0.125, 4.097, 5.201], [11.328, 13.1, 6.35], [8.359, 5.976, 11.75], [3.084, 13.452, 7.4], [4.224, 10.133, 4.027], [10.642, 10.217, 4.783], [10.974, 6.651, 6.33], [3.717, 9.347, 7.615], [12.781, 13.107, 11.404], [11.261, 3.86, 2.613], [10.982, 2.295, 6.368], [0.507, 12.444, 3.423], [7.107, 0.688, 6.926], [7.81, 2.272, 13.805], [4.573, 3.705, 4.146], [5.302, 11.139, 14.34], [2.871, 1.04, 10.907], [4.085, 4.095, 14.078], [4.769, 7.285, 11.101], [0.925, 6.358, 8.283], [11.786, 7.696, 10.24], [6.562, 2.979, 10.426], [4.248, 14.334, 2.263], [0.194, 10.528, 8.67], [9.36, 9.128, 0.527], [2.93, 11.494, 11.11], [0.67, 8.639, 4.898], [12.478, 7.378, 1.998]]}}, "notes_on_the_results": {"why_null": "Values of youngs_modulus_gpa, bulk_modulus_gpa and shear_modulus_gpa that aren't known to be sound are left out."}, "run_times": ["melt and quench on a learned NEP in LAMMPS, and an anneal on PET-MAD-S 1.6, 6 runs (97 to 103 atoms): 992 to 1,169 s each on 4 vCPUs (AMD EPYC).", "r²SCAN+rVV10 relaxation in our DFT code, 6 runs (97 to 103 atoms): 82 to 356 s each on 8 vCPUs (AMD EPYC, Intel Xeon).", "r²SCAN optical spectrum and HSE06 levels in our DFT code, 6 runs (97 to 103 atoms): 95 to 176 s each on 16 vCPUs (AMD EPYC)."]}